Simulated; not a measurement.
{"formula": "BiPO4", "space_group": "P2_1/m", "property": "Seebeck coefficient against doping and temperature", "of": {"carriers": "holes"}, "method": {"name": "Boltzmann equation at a constant relaxation time, on HSE06's bands with spin–orbit coupling, as our own script fitted them to its levels and r²SCAN's", "program": "The DFT code and BoltzTraP2 26.3.1"}, "notes": ["BoltzTraP2 interpolated the bands from 544 k-points that symmetry leaves distinct, and misses further points near the edges by about 1 meV.", "Each mass is that of one parabolic band with as many holes and the same conductivity or Seebeck coefficient.", "The values without an axis are for grains of all orientations side by side. In so low a symmetry the axes are the conductivity's principal ones, which are found anew at each doping and temperature.", "While one sign of carrier conducts, the coefficient depends on how the relaxation time changes with energy, and not on its length. The second set of values has scattering in proportion to the density of states, which in doped crystals missed measurements by more, nearly always falling short, and sometimes had the wrong sign.", "Doping only moves the Fermi level in the static crystal's bands, which is crude at 10²¹ per cm³. Phonon drag and polarons are left out, and whether the crystal can be so doped or so heated isn't calculated.", "The remaining notes are on the crystal's structure and ground state.", "With spin–orbit coupling a gap in r²SCAN is usually too narrow, so it needn't be nearer the real one than the gap without."], "caution": "Some of these results are doubtful; see the notes after them.", "values": {"net_doping_per_cm3": [1e+18, 1e+19, 1e+20, 1e+21], "seebeck_coefficient_microvolt_per_K": {"300 K": [552, 355, 171, 55], "600 K": [652, 455, 263, 117], "900 K": [723, 525, 330, 164]}, "seebeck_coefficient_with_scattering_by_density_of_states_microvolt_per_K": {"300 K": [498, 301, 123, 10], "600 K": [584, 387, 195, 41], "900 K": [640, 442, 247, 80]}, "seebeck_coefficient_by_axis_microvolt_per_K": {"best conducting": {"300 K": [549, 352, 169, 53], "600 K": [648, 450, 258, 107], "900 K": [712, 514, 319, 149]}, "second": {"300 K": [558, 361, 175, 59], "600 K": [661, 463, 271, 129], "900 K": [738, 540, 346, 182]}, "third": {"300 K": [548, 351, 167, 57], "600 K": [651, 453, 262, 123], "900 K": [728, 530, 336, 174]}}, "conductivity_over_relaxation_time_1e18_per_ohm_m_s": {"300 K": [0.033, 0.33, 3.3, 27], "600 K": [0.03, 0.3, 3.0, 26], "900 K": [0.027, 0.27, 2.7, 24]}, "conductivity_over_relaxation_time_by_axis_1e18_per_ohm_m_s": {"best conducting": {"300 K": [0.058, 0.58, 5.6, 45], "600 K": [0.052, 0.52, 5.1, 42], "900 K": [0.045, 0.45, 4.4, 38]}, "second": {"300 K": [0.031, 0.31, 3.1, 27], "600 K": [0.03, 0.3, 3.0, 27], "900 K": [0.028, 0.28, 2.8, 27]}, "third": {"300 K": [0.01, 0.1, 0.99, 7.7], "600 K": [0.0091, 0.091, 0.89, 7.6], "900 K": [0.0083, 0.082, 0.81, 7.4]}}, "fermi_level_below_the_valence_band_top_eV": {"300 K": [-0.1, -0.04, 0.03, 0.2], "600 K": [-0.26, -0.14, -0.01, 0.18], "900 K": [-0.45, -0.27, -0.09, 0.14]}, "conductivity_mass_in_electron_masses": {"300 K": [0.86, 0.86, 0.87, 1.1], "600 K": [0.93, 0.93, 0.95, 1.1], "900 K": [1.0, 1.0, 1.1, 1.2]}, "seebeck_mass_in_electron_masses": {"300 K": [1.6, 1.6, 1.6, 1.9], "600 K": [1.7, 1.7, 1.7, 2.2], "900 K": [2.0, 2.0, 2.0, 2.3]}, "highest_power_factor_over_relaxation_time_1e10_W_per_m_K2_s": {"300 K": 9.9, "600 K": 35, "900 K": 64}, "doping_at_that_power_factor_per_cm3": {"300 K": 2e+20, "600 K": 1e+21, "900 K": 1e+21}, "seebeck_coefficient_at_that_power_factor_microvolt_per_K": {"300 K": 129, "600 K": 117, "900 K": 164}, "gap_of_these_bands_eV": 4.64}, "structure": {"cell": {"a": 4.729, "b": 7.104, "c": 4.883, "beta": 96.69}, "sites": [["Bi", "2e", 0.1628, 0.25, 0.1396], ["P", "2e", 0.6934, 0.25, 0.6258], ["O", "2e", 0.3676, 0.25, 0.6048], ["O", "2e", 0.764, 0.25, 0.3238], ["O", "4f", 0.174, 0.5801, 0.2095]], "relaxed_in": "r²SCAN", "starting_structure": "a measured one from the Crystallography Open Database"}, "ground_state": {"method": "r²SCAN", "program": "dft", "energy_above_hull_meV_per_atom": 0, "magnetic_order": "none"}, "notes_on_the_results": {"notes": ["The bands are r²SCAN's, corrected by a fit to HSE06's own levels at 56 k-points. Near the edges the fit misses a point that is left out of it by about 5 meV, on average.", "The bands have a gap of 4.64 eV, against a gap of 3.89 eV in r²SCAN with spin–orbit coupling.", "Within 0.3 eV of their top, the valence bands have maxima at the zone-boundary point k = (0, 0.5, 0.5) (one valley, shared by 2 bands). Here k is in the reciprocal axes of the conventional cell. Valleys with a barrier of under 15 meV between them count as one.", "The highest power factor is sought among the dopings of 10¹⁷ to 10²¹ per cm³ that give the coefficient the carriers' own sign, and leave the Fermi level within 0.5 eV of the gap. At 600 and 900 K it is still rising at one of those limits.", "The remaining notes are on the crystal's structure and ground state.", "Without spin–orbit coupling, a wide gap in r²SCAN of an oxide of Bi is typically within about 10% of the measured edge of absorption."], "on_the_method": {"known_error": "In our only tests with gaps over 1 eV in r²SCAN, on three oxides and TiCoSb, whose gaps reach 2.2 eV, it fell short of all 14 measured coefficients, typically by a third."}}, "run_times": {"this_property": ["r²SCAN+SOC single point with band energies, 7 runs (12 atoms, 60 k-points): from 9 s (bands at 11 k-points) to 27 s (bands at 139 k-points) on 16 vCPUs (AMD EPYC), summing to 2.1 min.", "Gaussian-process model of a hybrid's correction to the bands, 3 runs: 2 to 3 s each on 4 vCPUs (AMD EPYC), summing to 7 s.", "HSE06+SOC single point with band energies, 2 runs (12 atoms, 24 k-points, light settings): 84 s (bands at 20 k-points) and 1.9 min (bands at 25 k-points) on 16 vCPUs (AMD EPYC).", "BoltzTraP2, band interpolation and Boltzmann transport (12 atoms, 8 bands, 544 irreducible k-points): 6 s on 4 vCPUs (AMD EPYC).", "BoltzTraP2, band interpolation and search for valleys (12 atoms, 8 bands, 544 irreducible k-points): 4 s on 4 vCPUs (AMD EPYC).", "Together these used 88 vCPU-minutes."]}}